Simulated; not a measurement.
{"formula": "CoPt3", "space_group": "Pmm2", "property": "relaxed structure and formation energy", "method": {"name": "r²SCAN", "program": "our DFT code", "known_error": "On magnetic metals in our tests, it missed measured formation enthalpies by 0.08 eV per atom and volumes by 2% on average. Its competing phases and elements may have used any of our builds. Put on one zero, their energies agreed within 0.13 meV per atom in nine of ten, but about one magnetic run in fifty ended in another state."}, "notes": ["A learned potential took the relaxation's first steps, and DFT finished it. No distortion of lower symmetry was looked for, except any that an order of spins or orbitals brings, so the crystal may be unstable against one.", "The values with spin–orbit coupling rest on a further run, with no atom moved and the spins started along c. All the others leave it out. In our tests on six compounds, our DFT code and VASP differed by 0.01 eV per atom on average in the coupling's effect on the formation energy.", "The hull is built from a list of measured and predicted phases of these elements, in the same method. Most of those were relaxed by a learned potential and then loosely by DFT, which in a few left the potential's cell as it was.", "In our tests the cohesive energies of 22 transition metals missed by 0.4 eV per atom on average, and a compound carries its elements' errors in proportion.", "The states at the Fermi level are averaged over about 0.1 eV.", "A label such as Pt1 counts that element's sites, in the structure's order.", "The formation energy is relative to ferromagnetic fcc Co (lower in r²SCAN than its usual form) and fcc Pt.", "r²SCAN puts the magnetic metals Cr, Fe and Co too low in energy beside many of their compounds, so one that has been made can seem unstable, most of all where that element is among its competing phases. In our tests, the formation energies of CoSb, Co₂P, Zr₂Co, HfCo₂, FeGe, FeSi and Cr₃Si lay about 0.1 to 0.2 eV per atom above measured ones, but those of Pt's alloys with Cr or Fe (CrPt₃, FePt, FePt₃ and Fe₃Pt) lay about as far below.", "r²SCAN can give a metal moments that are too large, or that the real one lacks, and can choose the wrong order."], "caution": "Some of these results are doubtful; see the notes after them.", "values": {"formation_energy_eV_per_atom": -0.032, "energy_above_hull_meV_per_atom": 102, "cohesive_energy_eV_per_atom": 5.47, "band_gap_eV": 0.0, "states_at_fermi_level_per_eV_per_atom": 1.06, "unenhanced_sommerfeld_coefficient_mJ_per_K2_per_mol_of_atoms": 2.5, "density_g_per_cm3": 18.34, "volume_Å3_per_atom": 14.58, "magnetic_order": "ferromagnetic", "kind_of_order_is_decided_in_this_method": false, "net_moment_μB_per_formula_unit": 3.18, "formation_energy_with_spin_orbit_eV_per_atom": -0.021, "band_gap_with_spin_orbit_eV": 0.0, "states_at_fermi_level_with_spin_orbit_per_eV_per_atom": 1.05, "dimensions_of_bonding": 3, "is_polar": true, "nearest_neighbours_Å": {"Co–Pt": 2.7, "Pt–Pt": 2.71}, "neighbours": {"Co": "10 Pt (2 at 2.70, 2 at 2.72 and 6 at 2.76 Å) and 2 Co at 2.74 Å [anticuboctahedron]", "Pt1": "10 Pt (2 at 2.71, 2 at 2.74 and 6 at 2.75 Å) and 2 Co at 2.72 Å [anticuboctahedron]", "Pt2": "4 Co (2 at 2.70 and 2 at 2.76 Å) and 8 Pt (2 at 2.74, 4 at 2.75 and 2 at 2.76 Å) [anticuboctahedron]", "Pt3": "8 Pt at 2.71 to 2.76 Å and 4 Co at 2.76 Å [anticuboctahedron]"}, "lowest_mixture_of_other_formulas": [{"formula": "Co2Pt7", "space_group": "Fmmm", "share_of_atoms": 0.75, "formation_energy_eV_per_atom": -0.123, "structure_is_by_analogy": true}, {"formula": "CoPt2", "space_group": "I4/mmm", "share_of_atoms": 0.25, "formation_energy_eV_per_atom": -0.152, "structure_is_from": "Alexandria"}], "energy_above_that_mixture_meV_per_atom": 98}, "measured": ["Measured on Co0.25Pt0.75 (Pm-3m): saturation moment per atom 0.61 μB.", "Measured on Co0.25Pt0.75 (Pm-3m): saturation moment per atom 0.7 μB.", "Measured on CoPt3 (Pm-3m): volume 14.06 Å³/atom (diffraction)."], "structure": {"cell": {"a": 2.744, "b": 4.507, "c": 4.716}, "sites": [["Co", "1a", 0, 0, 0], ["Pt", "1b", 0, 0.5, 0.3247], ["Pt", "1c", 0.5, 0, 0.4922], ["Pt", "1d", 0.5, 0.5, 0.8299]], "relaxed_in": "r²SCAN", "before_relaxation": {"source": "a calculated one from the Alexandria database", "space_group": "Pmm2", "cell": {"a": 2.748, "b": 4.529, "c": 4.757}, "sites": [["Co", "1a", 0, 0, 0], ["Pt", "1b", 0, 0.5, 0.3236], ["Pt", "1c", 0.5, 0, 0.5], ["Pt", "1d", 0.5, 0.5, 0.8327]]}}, "notes_on_the_results": {"notes": ["Another state ties with parallel spins, which are shown by convention.", "The crystal lies 102 meV per atom above another structure of this formula, a measured one (COD 1524398) in space group Pm-3m. That structure has a formation energy of −0.134 eV per atom and 14.5 Å³ per atom, and is listed with 4 atoms in its primitive cell. On its own mesh of k-points, that structure's gap is zero in r²SCAN.", "The magnetic order is undecided, since the lowest states are too close to rank with confidence."]}, "run_times": {"relaxation_and_ground_state": ["The learned potential PET-OMat, first guess at the structure, which DFT may not use (4 atoms): 7 s on 4 vCPUs (Intel Xeon).", "Our DFT code, r²SCAN single point, 15 runs: from 11 s (4 atoms, 540 k-points, light settings) to 2.0 min (16 atoms, 128 k-points, spin-polarised, light settings) on 4 vCPUs (Intel Xeon), summing to 10 min.", "Our DFT code, r²SCAN single point (8 atoms, 1,700 k-points, spin-polarised): 23 s on 16 vCPUs (AMD EPYC).", "Our DFT code, r²SCAN relaxation, 5 runs (spin-polarised): from 19 s (4 atoms, 648 k-points, 5 steps) to 92 s (8 atoms, 1,700 k-points, 5 steps) on 16 vCPUs (Intel Xeon), summing to 3.9 min.", "Our DFT code, r²SCAN single point with band energies (4 atoms, 3,400 k-points, bands at 569 k-points, spin-polarised): 42 s on 16 vCPUs (Intel Xeon).", "Our DFT code, r²SCAN single point with density of states (4 atoms, 2,592 k-points, spin-polarised): 50 s on 16 vCPUs (Intel Xeon).", "Our DFT code, r²SCAN+SOC single point with density of states (4 atoms, 2,592 k-points): 2.5 min on 16 vCPUs (Intel Xeon).", "Together these used 2.9 vCPU-hours."]}}